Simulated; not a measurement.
{"material": "amorphous Ga₃₁Zn₃₀Sn₂₄In₁₅ oxide", "family": "amorphous oxide semiconductors", "design": {"base": "Zn", "second": "Ga", "second_percent": 31, "third": "In", "third_percent": 15, "fourth": "Sn", "fourth_percent": 24}, "nominal_atomic_percent": {"Ga": 12.55, "In": 6.07, "O": 59.51, "Sn": 9.72, "Zn": 12.15}, "method": "One cell of this glass, which learned potentials quenched from the melt and DFT then relaxed. One cell's values scatter about the glass's. Springs kept the hot anions from pairing. So fast a quench leaves more disorder than a real glass has, and the composition may really crystallise or unmix. VASP then calculated the cells in r²SCAN+rVV10 at one k-point, without spin. A cell counts as relaxed if no force is over 0.15 eV/Å. A learned potential proposes how the ions follow a strain or a field, and directions in which it slides are pinned. That can leave one cell's modulus a fifth too high. The moduli are Voigt's averages, an upper bound. Neighbours are counted within 1.32 times the cation's usual distance to its three nearest anions, and their means are over the cations. The mean bond length averages each kind of bond's median. The formation energy is from the elements' crystals and molecules, whose runs had their own cutoff and k-meshes, with no correction. The electrons' responses are plain r²SCAN's. The spectrum is of independent electrons on a finer mesh, with the empty bands raised by HSE06's shift. Tauc's line is fitted where α is 30,000 to 200,000 per cm, and no gap is given where it ends well below the cells' lowest transitions. The index is at 633 nm, from ε∞ in a finite field, with that spectrum's dispersion.", "check_against_measurements": {"summary": "Against measurements on dense films and bulk glasses of oxides and oxynitrides, this method's mean error, and its root-mean-square error in a change, were: density 1% low and 5% (45 cases); Young's modulus 18% low and 21% (29 cases); index 1% high and 3% (34 cases); dielectric constant κ 3% low and 37% (76 cases); Tauc gap 13% low and 23% (31 cases, and 1 with no value). Over amorphous materials of all sorts, they were 1% high and 2% for 50 bond lengths, and 1% high and 13% for 53 coordination numbers. No formation energy or thermal conductivity was compared.", "properties": {"density": {"bar": "met", "least_change_taken_as_resolved": "12%"}, "Young's modulus": {"bar": "missed, with an error in a change of 21% (23% among films), against a bar of 11% and 64% for predicting no change", "least_change_taken_as_resolved": "26%"}, "refractive index": {"bar": "missed, with an error in a change of 4.1% among films, against a bar of 3.5% and 19% for predicting no change", "least_change_taken_as_resolved": "7%"}, "dielectric constant κ": {"bar": "missed, with an error in a change of 37% (45% among films), against a bar of 15% and 90% for predicting no change", "least_change_taken_as_resolved": "57%"}, "mean bond length": {"bar": "missed, with an error in a change of 2.7% among films, against a bar of 2% and 22% for predicting no change", "least_change_taken_as_resolved": "4%"}, "mean coordination number": {"bar": "missed, with an error in a change of 13% (15% among films), against a bar of 10% and 69% for predicting no change", "least_change_taken_as_resolved": "17%"}}}, "atoms_in_the_cell": {"Ga": 12, "In": 6, "O": 59, "Sn": 10, "Zn": 12}, "density_g_per_cm3": 6.174, "youngs_modulus_gpa": 127.264, "mean_coordination": 5.1, "mean_bond_length_angstrom": 2.021, "formation_energy_ev_per_atom": -1.804, "bulk_modulus_gpa": 124.012, "shear_modulus_gpa": 47.881, "failures": [], "structure_from_the_learned_potential": {"cubic_cell_side_angstrom": 10.633, "positions_angstrom": {"Ga": [[1.216, 7.876, 7.949], [7.253, 3.279, 7.963], [2.64, 10.09, 6.643], [9.721, 7.971, 10.055], [3.816, 1.114, 0.5], [2.653, 4.711, 6.275], [6.877, 3.946, 3.687], [5.44, 0.765, 8.716], [0.786, 5.662, 4.129], [7.275, 8.433, 7.991], [6.725, 7.431, 3.102], [1.576, 5.484, 9.156]], "In": [[9.155, 9.594, 2.44], [0.647, 1.971, 5.66], [6.149, 0.738, 2.86], [2.516, 2.201, 8.478], [0.359, 0.203, 0.077], [10.149, 10.426, 7.603]], "O": [[1.722, 7.201, 3.448], [4.238, 5.946, 5.83], [3.478, 2.178, 4.395], [0.664, 2.35, 3.615], [0.041, 6.443, 5.643], [8.311, 3.051, 4.508], [8.023, 7.019, 1.903], [6.089, 4.953, 0.204], [0.143, 6.678, 8.878], [2.39, 4.801, 4.415], [3.611, 5.63, 2.139], [2.232, 1.031, 10.165], [6.616, 1.008, 0.873], [7.64, 2.739, 9.715], [6.032, 0.602, 4.943], [8.805, 8.827, 7.065], [3.726, 8.939, 5.689], [4.705, 10.359, 10.155], [8.46, 0.858, 3.106], [9.544, 0.918, 6.024], [9.07, 3.575, 7.742], [1.818, 0.021, 4.757], [5.95, 7.613, 7.049], [7.303, 8.355, 4.654], [0.933, 8.965, 6.509], [8.887, 9.603, 0.369], [3.607, 3.335, 7.115], [2.617, 8.617, 1.025], [4.072, 0.675, 7.352], [0.681, 10.586, 2.089], [10.264, 2.474, 0.934], [2.82, 6.267, 10.257], [9.116, 5.012, 10.297], [5.614, 2.973, 2.587], [2.293, 6.085, 7.534], [7.94, 7.569, 9.502], [0.936, 3.83, 6.501], [6.334, 1.825, 7.386], [5.321, 7.995, 0.336], [2.855, 2.452, 1.716], [0.245, 9.218, 9.225], [10.495, 7.413, 1.035], [6.839, 10.039, 8.839], [8.205, 6.02, 6.257], [2.891, 8.696, 8.241], [1.185, 3.692, 9.455], [10.073, 1.238, 9.164], [1.473, 0.857, 7.263], [6.426, 4.903, 7.994], [4.019, 0.217, 2.223], [9.926, 4.896, 3.371], [0.837, 5.092, 1.329], [4.942, 7.922, 3.46], [9.972, 8.634, 4.012], [7.993, 3.826, 1.945], [6.827, 9.378, 2.235], [4.776, 2.295, 9.972], [5.907, 3.68, 5.388], [6.51, 5.732, 4.007]], "Sn": [[6.743, 9.565, 0.204], [1.883, 6.808, 1.4], [9.027, 7.663, 5.447], [9.66, 3.13, 9.654], [4.798, 2.075, 5.939], [2.214, 1.008, 3.09], [9.455, 2.655, 2.854], [9.401, 5.642, 1.56], [6.22, 5.662, 6.114], [6.383, 3.04, 0.606]], "Zn": [[1.432, 3.357, 0.873], [3.926, 7.489, 7.051], [4.664, 6.093, 0.556], [7.917, 1.222, 5.197], [1.217, 8.821, 4.477], [5.541, 9.067, 5.163], [9.877, 4.908, 6.633], [3.636, 8.675, 9.98], [7.348, 5.714, 9.593], [4.24, 8.876, 2.002], [3.653, 3.767, 3.057], [3.705, 6.49, 3.966]]}}, "structure_relaxed_by_dft": {"cubic_cell_side_angstrom": 10.61, "positions_angstrom": {"Ga": [[1.207, 7.835, 7.91], [7.249, 3.27, 7.924], [2.627, 10.071, 6.635], [9.701, 7.943, 10.03], [3.809, 1.105, 0.505], [2.656, 4.7, 6.257], [6.866, 3.948, 3.673], [5.437, 0.76, 8.695], [0.786, 5.654, 4.128], [7.253, 8.415, 7.967], [6.717, 7.436, 3.093], [1.559, 5.463, 9.135]], "In": [[9.148, 9.594, 2.449], [0.626, 1.978, 5.661], [6.133, 0.729, 2.852], [2.525, 2.199, 8.473], [0.366, 0.174, 0.084], [10.131, 10.402, 7.596]], "O": [[1.736, 7.188, 3.441], [4.225, 5.927, 5.81], [3.477, 2.177, 4.39], [0.666, 2.363, 3.615], [0.064, 6.441, 5.657], [8.302, 3.051, 4.513], [7.991, 6.988, 1.873], [6.061, 4.93, 0.19], [0.114, 6.646, 8.851], [2.387, 4.774, 4.393], [3.607, 5.63, 2.132], [2.223, 1.015, 10.148], [6.606, 1.001, 0.864], [7.616, 2.732, 9.687], [6.004, 0.583, 4.932], [8.802, 8.796, 7.066], [3.702, 8.914, 5.661], [4.705, 10.328, 10.137], [8.432, 0.866, 3.105], [9.519, 0.897, 6.005], [9.072, 3.55, 7.719], [1.811, 0.036, 4.758], [5.923, 7.59, 7.038], [7.3, 8.354, 4.656], [0.915, 8.953, 6.485], [8.882, 9.585, 0.373], [3.614, 3.331, 7.108], [2.581, 8.616, 1.011], [4.062, 0.667, 7.336], [0.678, 10.574, 2.105], [10.237, 2.472, 0.941], [2.806, 6.263, 10.232], [9.096, 4.994, 10.268], [5.595, 2.964, 2.578], [2.283, 6.086, 7.515], [7.9, 7.566, 9.506], [0.937, 3.832, 6.496], [6.335, 1.807, 7.351], [5.305, 7.98, 0.339], [2.86, 2.449, 1.714], [0.263, 9.183, 9.207], [10.472, 7.393, 1.038], [6.843, 10.03, 8.812], [8.19, 6.0, 6.23], [2.881, 8.688, 8.211], [1.178, 3.666, 9.442], [10.025, 1.209, 9.166], [1.46, 0.872, 7.264], [6.412, 4.894, 7.972], [4.012, 0.212, 2.232], [9.884, 4.907, 3.377], [0.833, 5.075, 1.332], [4.933, 7.924, 3.452], [9.965, 8.567, 3.971], [7.972, 3.818, 1.938], [6.832, 9.356, 2.233], [4.756, 2.293, 9.932], [5.895, 3.672, 5.372], [6.49, 5.736, 3.995]], "Sn": [[6.746, 9.528, 0.199], [1.875, 6.796, 1.398], [9.023, 7.65, 5.443], [9.637, 3.106, 9.638], [4.788, 2.068, 5.927], [2.213, 1.021, 3.097], [9.437, 2.652, 2.855], [9.38, 5.624, 1.551], [6.205, 5.651, 6.096], [6.365, 3.029, 0.601]], "Zn": [[1.434, 3.342, 0.873], [3.913, 7.471, 7.032], [4.656, 6.088, 0.547], [7.886, 1.221, 5.201], [1.23, 8.809, 4.459], [5.52, 9.075, 5.141], [9.854, 4.903, 6.621], [3.612, 8.669, 9.95], [7.332, 5.699, 9.568], [4.215, 8.853, 1.986], [3.654, 3.773, 3.051], [3.707, 6.487, 3.957]]}}, "run_times": ["melt and quench on the learned potential PET-MAD-S 1.6 (with VASP's single points, to correct its pressure), 6 runs (96 to 101 atoms): 2,864 to 6,269 s each on 16 vCPUs (AMD EPYC).", "r²SCAN+rVV10 relaxation in VASP, 6 runs (96 to 101 atoms): 721 to 3,405 s each on 16 vCPUs (AMD EPYC, Intel Xeon).", "r²SCAN response to a field in VASP, 4 runs (96 to 101 atoms): 1,874 to 4,431 s each on 16 vCPUs (AMD EPYC).", "r²SCAN+rVV10 force constants in VASP, 4 runs (96 to 101 atoms): 1,393 to 2,643 s each on 16 vCPUs (AMD EPYC, Intel Xeon).", "r²SCAN+rVV10 elastic constants in VASP, 6 runs (96 to 101 atoms): 3,011 to 5,596 s each on 16 vCPUs (AMD EPYC).", "HSE06 levels in VASP, 4 runs (96 to 101 atoms): 373 to 574 s each on 16 vCPUs (AMD EPYC).", "r²SCAN optical spectrum in VASP, 4 runs (96 to 101 atoms): 1,130 to 3,403 s each on 16 vCPUs (AMD EPYC, Intel Xeon)."]}